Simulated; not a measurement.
{"step": "CCHCHCHC(C)CHC* + O* → CCHC(C)CHCHCC* + OH*", "face": "Ru(0001)", "about": "Part of a network of reactions for the thermal atomic layer deposition of Ru on itself. The slab was cut from the crystal at rev-vdW-DF2's lattice (a = 2.711, c = 4.276 Å), and is 6.4 Å thick, with its lowest 50% of atoms held. In rev-vdW-DF2's tests of this slab with Cl, CO and an adatom, a finer k-mesh than the energies' moved an energy of adsorption by up to 0.01 eV (0.5%), a wider cell (where the site was the same) by 0.01 eV (0.6%), and more held layers by 0.07 eV (3.3%), where the percentages are of those energies' mean size.", "method": "Plane-wave PAW DFT in our DFT code. rev-vdW-DF2 made the structures and vibrations, from starts that learned potentials proposed, and r²SCAN+rVV10, optB88-vdW and RPBE are single points on those structures. optB88-vdW is close kin to rev-vdW-DF2, so their agreement shows little, and RPBE has no dispersion, so it binds large fragments too weakly. A star marks what is adsorbed. Each fragment is alone in its cell on a clean face, where a film that grows is crowded and rough. Energies are electronic, with no zero-point energy unless they say so. The slab is Ru64, with its lowest 32 atoms held, in a cell of 1.02 nm² by 25 Å, with a dipole correction. Its k-mesh is 2×2 shifted for structures and 3×3 shifted for energies, which are extrapolated from a Gaussian smearing of 0.2 eV. Each energy had a search for lower electronic states. rev-vdW-DF2's also tested for a magnet, and the other methods have spin only where it found one. Wavenumbers are with the slab held still, so by the reduced mass the stretch of a bond to one of its atoms is too low, by up to about half where that atom is much the lighter. Reactants and products are each at their lowest found, and apart, from runs that aren't among those timed here. Atoms count as bonded within 1.22 times the sum of their covalent radii plus 0.1 Å, and hollows of different stacking aren't told apart.", "search": "The learned potential PET-MAD began 18 scans and 40 guesses with the bonds half made, and refined the lowest, which it also tried at 24 other places. Another learned potential climbed from 32 copies of the lowest tops. DFT tried 3 of the lowest paths, and a lower one may exist. Moves between sites and conformers are taken to be faster than the step. One calculator jumped between all these structures, which is the likely cause of any warning on its trajectory's energy.", "known_errors": ["Against 15 barriers of small molecules on Ru, Rh, Ir and NiAl, derived from measurements (three are those of functionals that match molecular beams, one of them RPBE), the mean absolute error was 0.41 eV (46% of the mean size) in rev-vdW-DF2, 0.50 (55%) in r²SCAN+rVV10, 0.35 (39%) in optB88-vdW and 0.16 (18%) in RPBE. On average rev-vdW-DF2 put the 7 from the gas 0.56 eV (77%) too low, the 5 splittings on the surface 0.29 eV (31%) too low and the 3 recombinations 0.28 eV (22%) too high. In rev-vdW-DF2, 29 differences between them of over 0.2 eV (0.87 on average) were 58% off, and 86% had the right sign. So rev-vdW-DF2 missed our pass mark (0.2 eV and 25%, with differences under 50% off and 85% right in sign). RPBE met it. Trends between faces are barely tested. No measured case had a halogen, a precursor or a large ligand, or was on Mo or a silicide.", "A random 162 steps were searched again on PET-MAD alone, about three times as hard and from another seed. In rev-vdW-DF2 its top was over 0.1 eV lower (about 14% of a typical barrier) in 24, and that much higher in 11. Only 10 of the lower ones were converged saddles that lead to the products, and those were at most 0.5 eV lower.", "As a test of the program alone, VASP made r²SCAN+rVV10 single points on the same structures for 1099 steps of smaller fragments without spin. Its barriers differed from our DFT code's by a mean 0.004 eV (0.6% of their mean size), and by at most 0.03."], "outcome": "The top is a saddle that was converged on DFT's forces, with a negative curvature along its mode. DFT relaxations from its two sides gave the structures before and after it. Those could stop at 0.05 eV/Å, so either may be a shelf and no true minimum.", "top_above_the_reactants_eV": {"rev-vdW-DF2": 1.98, "r²SCAN+rVV10": 2.17, "optB88-vdW": 2.02, "RPBE": 2.02, "range": "0.19 eV, 9% of their mean size (0.19 eV without RPBE)"}, "reaction_energy_eV": {"rev-vdW-DF2": 0.97, "r²SCAN+rVV10": 0.89, "optB88-vdW": 1.13, "RPBE": 1.26, "range": "0.37 eV, 35% of their mean size (0.24 eV without RPBE)", "signs": "agree"}, "rates": {"about": "By transition-state theory, at kT/h over the highest in free energy of the top and the two sides, with no tunnelling, diffusion or count of equivalent paths. Where two fragments meet, a constant is per site, and is to be multiplied by both coverages. The adsorbate's atoms vibrate harmonically on a rigid slab, with imaginary modes and those under 50 cm⁻¹ raised to that, which understates the entropy of what is loosely bound.", "°C": [200, 300, 400], "forward": {"rev-vdW-DF2_zero_point_change_to_the_top_eV": -0.19, "rev-vdW-DF2_prefactor_over_the_top_at_300_°C_per_s": "1.3e+13", "log10_rate_constant_per_s": {"rev-vdW-DF2": [-6.1, -2.7, -0.2], "r²SCAN+rVV10": [-8.1, -4.3, -1.6], "optB88-vdW": [-6.5, -3.0, -0.5], "RPBE": [-6.5, -3.0, -0.5], "range": [2.0, 1.6, 1.4], "range_without_RPBE": [2.0, 1.6, 1.4]}}, "backward": {"rev-vdW-DF2_zero_point_change_to_the_top_eV": -0.12, "rev-vdW-DF2_prefactor_over_the_top_at_300_°C_per_s": "8.6e+12", "log10_rate_constant_per_s": {"rev-vdW-DF2": [3.4, 5.1, 6.3], "r²SCAN+rVV10": [0.6, 2.8, 4.3], "optB88-vdW": [4.7, 6.2, 7.2], "RPBE": [6.1, 7.3, 8.2], "range": [5.5, 4.5, 3.9], "range_without_RPBE": [4.1, 3.4, 2.9]}}}, "in_rev-vdW-DF2": {"apart": {"CCHCHCHC(C)CHC*": "C to 3 Ru (×3); C to 1 Ru (×3)", "O*": "O to 3 Ru", "CCHC(C)CHCHCC*": "C to 3 Ru (×4); C to 1 Ru (×4)", "OH*": "O to 3 Ru"}, "along_the_path": {"before": {"eV_against_the_top_on_the_structures_mesh": -1.51, "parting_C2–H3_Å": 1.1, "forming_H3–O13_Å": 2.83, "bonded": "C to 3 Ru (×3); C to 1 Ru (×3); O to 3 Ru"}, "top": {"eV_against_the_top_on_the_structures_mesh": 0.0, "parting_C2–H3_Å": 1.48, "forming_H3–O13_Å": 1.19, "bonded": "C to 3 Ru (×3); C to 1 Ru (×3); O to 2 Ru"}, "after": {"eV_against_the_top_on_the_structures_mesh": -0.73, "parting_C2–H3_Å": 4.09, "forming_H3–O13_Å": 0.97, "bonded": "C to 3 Ru (×3); C to 2 Ru; C to 1 Ru (×2); O to 3 Ru"}}, "at_the_top": {"bonds_to_the_slab_Å": {"C1–Ru(s)": [2.04, 2.06, 2.08], "C2–Ru(s)": [2.23], "C8–Ru(s)": [2.37], "C9–Ru(s)": [1.97, 1.98, 2.11], "C10–Ru(s)": [2.37], "C12–Ru(s)": [2.03, 2.04, 2.07], "O13–Ru(s)": [2.04, 2.09]}, "own_bonds_Å": {"C1–C2": 1.38, "C2–C4": 1.44, "C4–C6": 1.38, "C6–C8": 1.44, "C8–C9": 1.43, "C8–C10": 1.49, "C10–C12": 1.43, "H3–O13": 1.19}, "bader_charge_e": -2.12, "bader_charges_e": {"C1": -0.45, "C2": -0.27, "C4": 0.02, "C6": -0.01, "C8": -0.05, "C9": -0.45, "C10": -0.07, "C12": -0.48, "O13": -0.93}, "work_function_eV": {"clean": 5.3, "with_it": 4.88}, "d_band_centre_of_the_bonded_atoms_when_clean_eV": -1.46, "largest_move_of_a_slab_atom_Å": 0.17, "wavenumbers_cm-1": "1447i 102 192 216 247 275 296 320 342 373 397 424 456 480 484 505 537 572 595 677 718 772 786 906 925 973 1097 1115 1138 1192 1244 1265 1334 1382 1413 1453 3031 3044 3054", "structure_Å": "C1 0.00 0.00 1.37; C2 -1.00 -0.52 2.16; H3 -1.10 -1.99 2.08; C4 -1.97 0.05 3.07; H5 -2.39 -0.67 3.79; C6 -2.56 1.30 3.10; H7 -3.35 1.44 3.85; C8 -2.34 2.42 2.22; C9 -1.27 2.50 1.27; C10 -3.13 3.69 2.22; H11 -3.88 3.87 2.99; C12 -2.62 4.70 1.35; O13 -1.23 -3.09 1.65; Ru(s) 1.45 -0.74 0.10; Ru(s) 0.11 1.64 0.17; Ru(s) -1.37 -0.73 -0.02; Ru(s) -2.72 1.62 0.02; Ru(s) -1.22 4.04 0.04; Ru(s) -4.04 3.92 0.05; Ru(s) -2.67 6.33 0.13; Ru(s) -2.62 -3.09 0.10; Ru(s) 0.02 -3.09 0.03"}}, "run_times": ["a search for a fragment's poses with the learned potential PET-MAD (76 atoms): 538 s on 16 vCPUs (AMD EPYC).", "a search for a step's saddles with the learned potential PET-MAD (77 atoms): 310 s on 16 vCPUs (AMD EPYC).", "rev-vdW-DF2 search for a saddle and its ends in our DFT code, with the learned potential PET-MAD choosing the steps (77 atoms): 638 s on 16 vCPUs (AMD EPYC).", "rev-vdW-DF2 relaxation of a slab in our DFT code (64 atoms): 29 s on 16 vCPUs (AMD EPYC).", "rev-vdW-DF2 single point on a slab in our DFT code, with a search for lower electronic states, 3 runs (64 to 77 atoms): 18 to 319 s each on 16 vCPUs (AMD EPYC).", "r²SCAN+rVV10 single point on a slab in our DFT code, with a search for lower electronic states, 2 runs (64 to 77 atoms): 115 to 142 s each on 16 vCPUs (AMD EPYC).", "optB88-vdW single point on a slab in our DFT code, with a search for lower electronic states, 2 runs (64 to 77 atoms): 35 to 57 s each on 16 vCPUs (AMD EPYC).", "RPBE single point on a slab in our DFT code, with a search for lower electronic states, 2 runs (64 to 77 atoms): 31 to 56 s each on 16 vCPUs (AMD EPYC).", "searches for saddles and their ends with a learned potential, and not DFT (77 atoms): 15 s on one shared H100.", "rev-vdW-DF2 force constants of an adsorbate by finite differences in our DFT code, 3 runs (77 atoms): 338 to 440 s each on 16 vCPUs (AMD EPYC)."]}